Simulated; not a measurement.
{"formula": "SrHfBi3", "space_group": "Pbcm", "property": "Bader charges", "method": {"name": "r²SCAN+rVV10, with Bader's analysis of the density", "program": "our DFT code", "known_error": "In our tests on over 100 crystals, our DFT code's and VASP's mean charges of an element differed by 0.01 e in the median, and by about 0.3 e at most, in perchlorates, where our DFT code's match a calculation with all the electrons."}, "notes": ["Sites are numbered by element in the order of the structure's list, and are given only where an element's atoms differ by 0.05 e or more.", "A Bader charge is not an oxidation state: in a salt it's usually smaller, and in an alloy it also counts how the atoms share the space.", "Our own script averages the atoms' charges, and gives any maximum of the density on a bond between two like atoms of a non-metal or metalloid to those atoms.", "Electrons between the atoms, as in an electride, count as an atom's unless the density has a maximum there.", "The values leave out spin–orbit coupling."], "structure": {"cell": {"a": 14.434, "b": 6.569, "c": 6.603}, "sites": [["Sr", "4d", 0.1862, 0.017, 0.25], ["Hf", "4c", 0.5888, 0.25, 0], ["Bi", "4c", 0.9949, 0.25, 0], ["Bi", "4d", 0.2782, 0.5124, 0.25], ["Bi", "4d", 0.4262, 0.1222, 0.25]], "relaxed_in": "r²SCAN+rVV10", "starting_structure": "a calculated one from the Alexandria database"}, "values": {"mean_charges_e": {"Sr": 1.38, "Hf": 1.31, "Bi": -0.9}, "charges_of_unlike_sites_e": {"Bi1": -0.6, "Bi2": -1.17, "Bi3": -0.93}, "mean_basin_volumes_Å3": {"Sr": 21.0, "Hf": 17.2, "Bi": 39.4}}, "ground_state": {"method": "r²SCAN+rVV10", "program": "our DFT code", "energy_above_hull_meV_per_atom": 22, "magnetic_order": "none"}, "run_times": {"this_property": ["Our DFT code, r²SCAN+rVV10 single point with Bader charges (20 atoms, 168 k-points): 23 s on 16 vCPUs (AMD EPYC)."]}}